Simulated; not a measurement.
{"formula": "HfRu", "space_group": "Pm-3m", "property": "an error bar on a formation energy", "method": {"name": "BEEF-vdW's ensemble, starting from the crystal as relaxed in r²SCAN", "program": "VASP 6.6.1", "settings": {"compare": "elements"}, "run_in": "BEEF-vdW", "as_run": ["Energies in BEEF-vdW, by VASP. Each spread is one standard deviation over its ensemble of functionals, with the structures and densities held.", "The crystal was relaxed again in BEEF-vdW, without spin, as its ground state had no moments, and its volume grew by 1.9%."], "by_quantity": ["formation energy: BEEF-vdW, with its ensemble's spread"], "in_general": "The crystal, its elements and competing phases are relaxed in BEEF-vdW, a trained functional with an ensemble of variants (Wellendorff et al., 2012). Of our 124 nonmagnetic compounds, 65% had a measured enthalpy within one spread. BEEF-vdW's formation enthalpies were 0.18 eV per atom too shallow for insulators, 0.12 for carbides, nitrides and borides, and about right for intermetallics. The spread misses errors that all variants share, as in NiO. VASP gives the energies, their parts, forces and stresses, and ASE makes the ensemble's members from the parts. Our own scripts step the structures to their minima, take differences between phases, and work out the members' spread and shares."}, "notes": ["Energies in BEEF-vdW, by VASP. Each spread is one standard deviation over its ensemble of functionals, with the structures and densities held.", "It wasn't set against any competing phase."], "values": {"formation_energy_in_BEEF-vdW_in_eV_per_atom": -0.807, "spread_of_the_formation_energy_over_BEEF-vdW's_ensemble_in_eV_per_atom": 0.064}, "structure": {"cell": {"a": 3.231}, "sites": [["Hf", "1a", 0, 0, 0], ["Ru", "1b", 0.5, 0.5, 0.5]], "relaxed_in": "r²SCAN", "starting_structure": "a measured one from the Crystallography Open Database"}, "notes_on_the_results": {"notes": ["The crystal was relaxed again in BEEF-vdW, without spin, as its ground state had no moments, and its volume grew by 1.9%.", "Formation energy: −0.807 eV per atom, with a spread of 0.064, from hcp Hf (space group P6_3/mmc) and hcp Ru (space group P6_3/mmc)."], "on_the_method": {"uncertainty_of_the_calculation": {"formation energy": "0.06 eV per atom"}}}, "run_times": {"this_calculation": ["VASP, BEEF-vdW single point (2 atoms, 128 k-points, light settings): 9 s on 16 vCPUs (AMD EPYC).", "The learned potential PET-OMat, finite-difference Hessian to precondition DFT's relaxation, 2 runs (2 atoms): 9 to 10 s each on 4 vCPUs (Intel Xeon).", "VASP, BEEF-vdW relaxation, 2 runs (2 atoms): 29 s (1,372 k-points, 2 steps) and 50 s (3,456 k-points, 3 steps) on 16 vCPUs (AMD EPYC).", "VASP, BEEF-vdW single point with its error ensemble, 3 runs (2 atoms): from 18 s (3,456 k-points) to 77 s (3,179 k-points) on 16 vCPUs, summing to 2.0 min.", "Together these used 57 vCPU-minutes."]}}